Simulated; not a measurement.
{"formula": "CaMnCoAs2", "space_group": "Cm", "property": "Bader charges", "method": {"name": "r²SCAN, with Bader's analysis of the density", "program": "our DFT code", "known_error": "In our tests on over 100 crystals, our DFT code's and VASP's mean charges of an element differed by 0.01 e in the median, and by about 0.3 e at most, in perchlorates, where our DFT code's match a calculation with all the electrons."}, "notes": ["Sites are numbered by element in the order of the structure's list, and are given only where an element's atoms differ by 0.05 e or more.", "A Bader charge is not an oxidation state: in a salt it's usually smaller, and in an alloy it also counts how the atoms share the space.", "Our own script averages the atoms' charges, and gives any maximum of the density on a bond between two like atoms of a non-metal or metalloid to those atoms.", "Electrons between the atoms, as in an electride, count as an atom's unless the density has a maximum there.", "The remaining notes are on the crystal's structure and ground state.", "r²SCAN puts the magnetic metals Cr, Fe and Co too low in energy beside many of their compounds, so one that has been made can seem unstable, most of all where that element is among its competing phases.", "r²SCAN can give a metal moments that are too large, or that the real one lacks, and can choose the wrong order."], "values": {"mean_charges_e": {"Ca": 1.43, "Mn": 0.79, "Co": 0.23, "As": -1.23}, "charges_of_unlike_sites_e": {"As1": -1.37, "As2": -1.09}, "mean_basin_volumes_Å3": {"Ca": 14.6, "Mn": 12.8, "Co": 14.2, "As": 29.4}}, "structure": {"cell": {"a": 13.043, "b": 3.945, "c": 3.905, "beta": 91.89}, "sites": [["Ca", "2a", 0, 0, 0], ["Mn", "2a", 0.2843, 0, 0.9746], ["Co", "2a", 0.7861, 0, 0.5021], ["As", "2a", 0.4052, 0, 0.4834], ["As", "2a", 0.6736, 0, 0.9953]], "relaxed_in": "r²SCAN", "starting_structure": "a calculated one from the Alexandria database"}, "ground_state": {"method": "r²SCAN", "program": "our DFT code", "energy_above_hull_meV_per_atom": 85, "magnetic_order": "antiferromagnetic"}, "notes_on_the_results": {"notes": ["The remaining notes are on the crystal's structure and ground state.", "The crystal's relaxation began in space group I-4m2 with 5 atoms in the primitive cell, and didn't keep that symmetry."]}, "run_times": {"this_property": ["Our DFT code, r²SCAN single point with Bader charges (10 atoms, 525 k-points, spin-polarised): 1.9 min on 16 vCPUs (AMD EPYC)."]}}